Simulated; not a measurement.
{"formula": "Ba2CaPdO6", "space_group": "Fm-3m", "property": "magnetic ground state among collinear orders", "method": {"name": "r²SCAN", "program": "dft", "known_error": "On oxides and halides that come out as metals without a U in our tests, it told rightly whether a magnet has a net moment or is an antiferromagnet in 25 of 44, and gave moments to 32 of 38 that have no magnetic order. Its competing phases and elements may have used any of our builds. Put on one zero, their energies agreed within 0.13 meV per atom in nine of ten, but about one magnetic run in fifty ended in another state."}, "notes": ["The moments are spins alone, and a site's is that within a sphere whose radius is about 0.4 of its atom's shortest bond.", "Without a U, r²SCAN can turn an insulating oxide or halide with moments into a metal.", "r²SCAN can give a metal moments that are too large, or that the real one lacks, and can choose the wrong order."], "caution": "Some of these results are doubtful; see the notes after them.", "values": {"magnetic_order": "ferromagnetic", "kind_of_order_is_decided_in_this_method": true, "net_moment_μB_per_formula_unit": 2.0, "magnetisation_T": 0.16, "site_moments_μB": {"Pd": 0.5, "O": 0.21}, "spin_polarisation_at_fermi_level_percent": -100, "whole_band_gap_of_the_insulating_spin_eV": 2.75, "list_of_orders": [{"order": "parallel spins", "energy_meV_per_magnetic_atom": 0}, {"order": "spins opposed in 1/4 of the Pd–Pd pairs at 5.91 Å", "energy_meV_per_magnetic_atom": 35}, {"order": "spins opposed in 1/3 of the Pd–Pd pairs at 5.91 Å", "energy_meV_per_magnetic_atom": 40}, {"order": "spins opposed in half of the Pd–Pd pairs at 5.91 Å", "energy_meV_per_magnetic_atom": 75}]}, "structure": {"cell": {"a": 8.362}, "sites": [["Ba", "8c", 0.25, 0.25, 0.25], ["Ca", "4a", 0, 0, 0], ["Pd", "4b", 0.5, 0.5, 0.5], ["O", "24e", 0.2674, 0, 0]], "relaxed_in": "r²SCAN", "starting_structure": "a calculated one from the Open Quantum Materials Database"}, "ground_state": {"method": "r²SCAN", "program": "dft", "energy_above_hull_meV_per_atom": 91}, "notes_on_the_results": {"notes": ["By their coarse meshes of k-points, the list's energies can be several meV off.", "The polarisation is averaged over about 0.1 eV, and is negative since it favours the minority spin.", "The crystal's relaxation began in space group P2_1/c with 20 atoms in the primitive cell, and ended within 0.03 Å of the higher symmetry of space group Fm-3m.", "This is the lowest state found from seven collinear starts. The list's distances and energies, per Pd, are from rougher runs with fewer k-points, on the structure relaxed from parallel spins. With the two compared states relaxed and with the full k-points, the best other state of short period (spins opposed in 2/3 of the pairs at 5.91 Å) lies 72 meV per Pd higher. An order that turns over less often, as with two layers up and two down, or unevenly, as with one spin in four, lies closer to parallel spins, at +36 meV per Pd with the full k-points, but isn't counted as the best other state. At least one more order whose period is longer than the shortest in its direction lies closer too, and isn't counted either. The list leaves out further states, from +95 up.", "It is a half-metal, with its gap in the majority spin."]}}